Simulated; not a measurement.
{"formula": "Li4TcO4", "space_group": "P-1", "property": "magnetic ground state among collinear orders", "method": {"name": "r²SCAN", "program": "dft", "known_error": "On insulators without a U in our tests, it told rightly whether a magnet has a net moment or is an antiferromagnet in 124 of 135, missed measured ordered moments by 0.4 μB on average, and gave an order to 9 of 22 that really have none. Its competing phases and elements may have used any of our builds. Put on one zero, their energies agreed within 0.13 meV per atom in nine of ten, but about one magnetic run in fifty ended in another state."}, "notes": ["The moments are spins alone, and a site's is that within a sphere whose radius is about 0.4 of its atom's shortest bond. That holds only a third to three quarters of a 4d or 5d ion's spin.", "A label such as O4 counts that element's sites, in the structure's order."], "caution": "Some of these results are doubtful; see the notes after them.", "structure": {"cell": {"a": 5.249, "b": 5.707, "c": 6.243, "alpha": 76.81, "beta": 77.63, "gamma": 72.87}, "sites": [["Li", "2i", 0.0879, 0.1583, 0.3102], ["Li", "2i", 0.1096, 0.6514, 0.3167], ["Li", "2i", 0.3872, 0.931, 0.8976], ["Li", "2i", 0.3957, 0.4319, 0.8835], ["Tc", "2i", 0.4985, 0.2254, 0.4997], ["O", "2i", 0.2028, 0.0461, 0.6314], ["O", "2i", 0.2419, 0.5431, 0.6103], ["O", "2i", 0.3615, 0.3555, 0.2058], ["O", "2i", 0.3664, 0.8647, 0.2093]], "relaxed_in": "r²SCAN", "starting_structure": "a calculated one from the Alexandria database"}, "values": {"magnetic_order": "antiferromagnetic", "kind_of_order_is_decided_in_this_method": true, "net_moment_μB_per_formula_unit": 0.0, "site_moments_μB": {"Tc": [1.28, -1.28], "O4": [0.12, -0.12], "O3": [0.12, -0.12], "O2": [0.06, -0.06]}, "list_of_orders": [{"order": "spins opposed in all of the Tc–Tc pairs at 2.85 Å, half at 5.22 Å, half at 6.24 Å and none at 7.24 Å (1.6 μB on Tc)", "energy_meV_per_magnetic_atom": -289}, {"order": "spins opposed in all of the Tc–Tc pairs at 2.85 Å, half at 5.22 Å, half at 6.24 Å and all at 7.24 Å (1.6 μB on Tc)", "energy_meV_per_magnetic_atom": -288}, {"order": "the ground state's order (spins opposed in half of the Tc–Tc pairs at 2.85 Å, 1/4 at 5.22 Å, 3/4 at 6.24 Å and all at 7.24 Å)", "energy_meV_per_magnetic_atom": -166}, {"order": "spins opposed in none of the Tc–Tc pairs at 2.85 Å, all at 5.22 Å, all at 6.24 Å and none at 7.24 Å", "energy_meV_per_magnetic_atom": -2.9}, {"order": "parallel spins", "energy_meV_per_magnetic_atom": 0}]}, "ground_state": {"method": "r²SCAN", "program": "dft", "energy_above_hull_meV_per_atom": 22}, "notes_on_the_results": {"notes": ["By their coarse meshes of k-points, the list's energies can be several meV off.", "The crystal's relaxation began in space group C2/m with 9 atoms in the primitive cell, and didn't keep that symmetry.", "Spins are opposed in all of the Tc–Tc pairs at 2.57 Å and in none at 3.14 Å. The spins form (011) layers 2.0 to 2.4 Å apart, two up and two down.", "This is the lowest state found from 17 collinear starts. The list's distances and energies, per Tc, are from rougher runs with fewer k-points, on one structure from earlier in the search, far from the final one. With the two compared states relaxed and with the full k-points, this state lies 187 meV per Tc below parallel spins. The order that is lowest in the list ends 68 meV per Tc above this one. The list leaves out further states, from −2.6 up. In the list, the states at −2.9 and 0 are metals.", "Without a U, the gap in r²SCAN of a compound with moments on an open d shell can be several times too narrow."]}}